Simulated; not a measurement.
{"formula": "Na2BaMg(PO4)2", "space_group": "P-3", "property": "orbital make-up of the electronic states", "method": {"name": "r²SCAN, with Löwdin's projections of the states", "program": "our DFT code", "known_error": "In our tests on 61 crystals, our DFT code and VASP agreed within 0.05 eV on a centre and 1 point on a share nine times in ten, but another choice of orbitals often changes a share by 10 to 60% of itself, and typically moves a centre by 0.1 eV, or by 0.3 for an early metal's d and 0.7 for a metal's p."}, "notes": ["Our DFT code projects the states on free atoms' orbitals, made orthogonal by Löwdin's method, and our own script averages over energy, so counts and shares are approximate.", "A shell's centre is the mean energy of the middle 80% of its filled states, over all its element's atoms, and its marks are the means around their 10% and 90% points. Its count includes its share of the bonds, so a formally empty shell has one too.", "What a shell has below the lowest energy that is counted, as in the 2s bands of N, O and F, is left out, so its count can be short.", "Energies are from the valence-band top, and states are counted down to −12 eV, or −17 for Ba 5p. A shell may have gaps between its marks, so its centre is a mean and needn't be a level. Weight in a distant band can pull a mark far out, and the centre too.", "The shares of the highest filled and the lowest empty state are means over any states that are degenerate with them. Those within 0.3 eV can differ, since a flatter band nearby can outweigh that state.", "The empty d shell of Ba is projected on for the shares, and not for the counts.", "The d shell of Ba is wide enough to take in part of the neighbours' states, so its weight in the filled states can be too high.", "These states are calculated without spin–orbit coupling, which would split Ba 5p.", "The remaining notes are on the crystal's structure and ground state.", "The gap in r²SCAN is typically 20 to 30% too narrow, by our tests."], "caution": "Some of these results are doubtful; see the notes after them.", "values": {"filled_shells": {"Ba 5p": {"electrons_per_atom": 5.9, "centre_eV": -10.07, "lower_mark_eV": -10.2, "upper_mark_eV": -8.7}, "P 3p": {"electrons_per_atom": 1.1, "centre_eV": -4.77, "lower_mark_eV": -5.7, "upper_mark_eV": -2.7}, "O 2p": {"electrons_per_atom": 5.2, "centre_eV": -2.46, "lower_mark_eV": -5.8, "upper_mark_eV": -0.4}}, "shares_within_0.3_eV_of_the_valence_band_top_percent": {"O 2p": 97, "Ba 5d": 1, "the rest": 2}, "shares_within_0.3_eV_of_the_conduction_band_bottom_percent": {"Ba 5d": 3, "O 2p": 2, "the rest": 95}, "shares_of_the_highest_filled_state_percent": {"O 2p": 98, "the rest": 2}, "shares_of_the_lowest_empty_state_percent": {"Ba 5d": 2, "O 2p": 1, "the rest": 97}}, "structure": {"cell": {"a": 5.299, "c": 6.966}, "sites": [["Na", "2d", "1/3", "2/3", 0.3203], ["Ba", "1a", 0, 0, 0], ["Mg", "1b", 0, 0, 0.5], ["P", "2d", "1/3", "2/3", 0.7563], ["O", "2d", "1/3", "2/3", 0.9754], ["O", "6g", 0.1282, 0.3565, 0.678]], "relaxed_in": "r²SCAN", "starting_structure": "a measured one from the Crystallography Open Database"}, "ground_state": {"method": "r²SCAN", "program": "our DFT code", "energy_above_hull_meV_per_atom": 0, "magnetic_order": "none"}, "notes_on_the_results": {"notes": ["The highest energy at which Ba 5p holds most of the states is −9.99 eV, and the next band begins 1.75 eV above that.", "The rest of the states lies in shells that aren't named, such as most elements' outer s, or in no orbital, as between the atoms. At the conduction-band bottom it is so large that the named shells are a poor description. Most metals' empty p shells aren't projected on, so their neighbours' counts and shares take in part of that weight."]}, "run_times": {"this_property": ["Our DFT code, r²SCAN single point with density of states, 2 runs (14 atoms, 144 k-points, 1,152-point k-mesh for the density of states): 12 to 15 s each on 16 vCPUs (AMD EPYC).", "Of these, the runs added for the analysis of the shells (methods run: r²SCAN) used 4.0 vCPU-minutes.", "Of these, the runs added for the analysis of the band edges (methods run: r²SCAN) used 3.2 vCPU-minutes.", "A calculation may also rest on runs that weren't added for it."]}}